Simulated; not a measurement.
{"formula": "Pb2ZrTiO6", "space_group": "P4mm", "property": "point defect", "of": {"defect": "Tl on Pb's site"}, "method": {"name": "HSE06 supercell at one k-point, with the atoms held where r²SCAN left them after a search in PBEsol, and corrected for its size", "program": "VASP 6.6.1, with our DFT code for the band gap and the permittivities, and pydefect 0.10.1 for the correction", "known_error": "Only two deep acceptors' levels were checked, which were 0.06 and 0.13 eV deeper than measured."}, "notes": ["Charges from +1 to −1 were calculated, in a supercell of 80 atoms whose images lie 11.3 Å apart. There, at one mean-value k-point, away from Γ, VASP relaxed seven defect structures with PBEsol, and then, with r²SCAN, the best at each charge that the defect held. A relaxation stops, often at its first step in the second functional, once it is predicted to gain under 4 meV more in the first or 8 meV in the second, and that gain is counted. One that runs out of steps may have up to 50 meV left. The size correction (after Kumagai and Oba) uses a static permittivity of 20 to 161 by axis.", "Spin–orbit coupling is left out, and could move a level in the 6p shell of Tl by half an eV or more, though hardly one in its 6s shell.", "Only the nearest neighbours are listed, so longer bonds may be left out.", "In such a compound of Pb and Ti, HSE06's gap may be too wide as well as too narrow, and the levels' depths err with it.", "The remaining notes are on the crystal's structure and ground state.", "The gap in r²SCAN is typically 20 to 30% too narrow, by our tests.", "With spin–orbit coupling a gap in r²SCAN is usually too narrow, so it needn't be nearer the real one than the gap without."], "values": {"host_band_gap_eV": 3.47, "stable_charges": [1, -1], "transition_levels": [{"charges": "+1/-1", "above_valence_band_eV": 0.85, "below_conduction_band_eV": 2.62}]}, "structure": {"cell": {"a": 5.646, "c": 4.324}, "sites": [["Pb", "2c", 0.5, 0, 0], ["Zr", "1a", 0, 0, 0.4384], ["Ti", "1b", 0.5, 0.5, 0.4486], ["O", "1a", 0, 0, 0.8948], ["O", "1b", 0.5, 0.5, 0.8516], ["O", "4d", 0.2584, 0.2584, 0.3537]], "relaxed_in": "r²SCAN", "starting_structure": "a calculated one from the Materials Project"}, "ground_state": {"method": "r²SCAN", "program": "our DFT code", "energy_above_hull_meV_per_atom": 21, "magnetic_order": "none"}, "notes_on_the_results": {"notes": ["VASP then ran HSE06 on four of the defect's structures and on the perfect cell, with the atoms held. Those are the states that were stable in r²SCAN or might become so, and the hybrid hasn't tested any other charge. The valence-band top is the perfect cell's highest level, moved by r²SCAN's step from its k-point to the true top, and the gap of 3.5 eV is HSE06's by our DFT code. These values leave out spin–orbit coupling, which narrows the ground state's gap by 0.18 eV.", "As the Fermi level rises through the gap, the defect's charge goes from +1 to −1. (+1/−1) lies 0.85 eV above the valence-band top and 2.62 eV below the conduction-band bottom. It takes more than one electron at once (negative U), and there the charge 0 lies 0.30 eV higher.", "Counting from the valence-band top, the study from r²SCAN's energies, in the same gap, has (+1/−1) at 0.85 eV.", "At a charge of −1, it has 12 O at 2.80 to 3.22 Å, where Pb had 8 O at 2.52 to 2.90 Å, and lies 0.3 Å off the site. At a charge of +1, it has 8 O at 2.30 to 2.61 Å, where Pb had 8 O at 2.52 to 2.90 Å."]}, "run_times": {"this_property": ["Our DFT code, r²SCAN single point (10 atoms, 72 k-points): 4 s on 4 vCPUs (AMD EPYC 9R45).", "Our DFT code, HSE06 single point with band energies (10 atoms, 64 k-points, bands at 2 k-points): 24 s on 16 vCPUs (Intel Xeon 6975P-C).", "Our DFT code, r²SCAN single point with band energies (10 atoms, 175 k-points, bands at 4 k-points): 6 s on 4 vCPUs (AMD EPYC).", "Our DFT code, r²SCAN DFPT Γ-point phonons, permittivity and Born charges with their ground state (10 atoms, 72 k-points, further k-points of its own for the field's response): 61 s on 4 vCPUs (Intel Xeon 6975P-C).", "Our DFT code, r²SCAN DFPT Γ-point phonons with their ground state (10 atoms, 250 k-points): 62 s on 4 vCPUs (Intel Xeon 6975P-C).", "pydefect, finite-size charge corrections, 15 runs: 2 to 4 s each on 4 vCPUs, summing to 43 s.", "Its runs, timed or not, include those on the perfect crystal, and the semilocal search for the defect's structures."]}}